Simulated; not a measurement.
{"step": "CH3C(N)NCH(CH2)CH2* → CH3C(N)NCH(CH)CH2* + H*", "face": "CoAl(110)", "about": "Part of a network of reactions for the thermal atomic layer deposition of CoAl on itself. The slab was cut from the crystal at rev-vdW-DF2's lattice (a = 2.839 Å), and is 6.2 Å thick, with its lowest 50% of atoms held and Al and Co outermost. It's the face that NiAl and RhAl have lowest in rev-vdW-DF2, and its surface energy is 5% above that of CoAl's own lowest, (210), at the middle of the film's range of chemical potentials. In rev-vdW-DF2's tests of this slab with Cl, CO and an adatom, a finer k-mesh than the energies' moved an energy of adsorption by up to 0.02 eV (0.8%), a wider cell (where the site was the same) by 0.006 eV (0.3%), and more held layers by 0.04 eV (1.9%), where the percentages are of those energies' mean size. The clean slab has no moment in rev-vdW-DF2, but r²SCAN+rVV10 has a magnetic state that is 41 meV an atom lower, which isn't used.", "method": "Plane-wave PAW DFT in our DFT code. rev-vdW-DF2 made the structures and vibrations, from starts that learned potentials proposed, and r²SCAN+rVV10, optB88-vdW and RPBE are single points on those structures. optB88-vdW is close kin to rev-vdW-DF2, so their agreement shows little, and RPBE has no dispersion, so it binds large fragments too weakly. A star marks what is adsorbed. Each fragment is alone in its cell on a clean face, where a film that grows is crowded and rough. Energies are electronic, with no zero-point energy unless they say so. The slab is Al32Co32, with its lowest 32 atoms held, in a cell of 0.91 nm² by 22.5 Å, with a dipole correction. Its k-mesh is 2×2 shifted for structures and 3×3 shifted for energies, which are extrapolated from a Gaussian smearing of 0.2 eV. Each energy had a search for lower electronic states. rev-vdW-DF2's also tested for a magnet, and the other methods have spin only where it found one. Wavenumbers are with the slab held still, so by the reduced mass the stretch of a bond to one of its atoms is too low, by up to about half where that atom is much the lighter. Reactants and products are each at their lowest found, and apart, from runs that aren't among those timed here. Atoms count as bonded within 1.22 times the sum of their covalent radii plus 0.1 Å, and hollows of different stacking aren't told apart.", "search": "The learned potential PET-MAD began 18 scans and 40 guesses with the bonds half made, and refined the lowest, which it also tried at 24 other places. Another learned potential climbed from 32 copies of the lowest tops. DFT tried 1 of the lowest paths, and a lower one may exist. Moves between sites and conformers are taken to be faster than the step. One calculator jumped between all these structures, which is the likely cause of any warning on its trajectory's energy.", "known_errors": ["Against 15 barriers of small molecules on Ru, Rh, Ir and NiAl, derived from measurements (three are those of functionals that match molecular beams, one of them RPBE), the mean absolute error was 0.41 eV (46% of the mean size) in rev-vdW-DF2, 0.50 (55%) in r²SCAN+rVV10, 0.35 (39%) in optB88-vdW and 0.16 (18%) in RPBE. On average rev-vdW-DF2 put the 7 from the gas 0.56 eV (77%) too low, the 5 splittings on the surface 0.29 eV (31%) too low and the 3 recombinations 0.28 eV (22%) too high. In rev-vdW-DF2, 29 differences between them of over 0.2 eV (0.87 on average) were 58% off, and 86% had the right sign. So rev-vdW-DF2 missed our pass mark (0.2 eV and 25%, with differences under 50% off and 85% right in sign). RPBE met it. Trends between faces are barely tested. No measured case had a halogen, a precursor or a large ligand, or was on Mo or a silicide.", "A random 162 steps were searched again on PET-MAD alone, about three times as hard and from another seed. In rev-vdW-DF2 its top was over 0.1 eV lower (about 14% of a typical barrier) in 24, and that much higher in 11. Only 10 of the lower ones were converged saddles that lead to the products, and those were at most 0.5 eV lower.", "As a test of the program alone, VASP made r²SCAN+rVV10 single points on the same structures for 1099 steps of smaller fragments without spin. Its barriers differed from our DFT code's by a mean 0.004 eV (0.6% of their mean size), and by at most 0.03."], "outcome": "The top is a saddle that was converged on DFT's forces, with a negative curvature along its mode. DFT relaxations from its two sides gave the structures before and after it. Those could stop at 0.05 eV/Å, so either may be a shelf and no true minimum.", "top_above_the_reactants_eV": {"rev-vdW-DF2": 0.47, "r²SCAN+rVV10": 0.5, "optB88-vdW": 0.52, "RPBE": 0.52, "range": "0.05 eV, 10% of their mean size (0.05 eV without RPBE)"}, "reaction_energy_eV": {"rev-vdW-DF2": -0.13, "r²SCAN+rVV10": -0.15, "optB88-vdW": -0.1, "RPBE": -0.09, "range": "0.06 eV, 51% of their mean size (0.05 eV without RPBE)", "signs": "agree"}, "rates": {"about": "By transition-state theory, at kT/h over the highest in free energy of the top and the two sides, with no tunnelling, diffusion or count of equivalent paths. Where two fragments meet, a constant is per site, and is to be multiplied by both coverages. The adsorbate's atoms vibrate harmonically on a rigid slab, with imaginary modes and those under 50 cm⁻¹ raised to that, which understates the entropy of what is loosely bound.", "°C": [200, 300, 400], "forward": {"rev-vdW-DF2_zero_point_change_to_the_top_eV": -0.13, "rev-vdW-DF2_prefactor_over_the_top_at_300_°C_per_s": "9.3e+12", "log10_rate_constant_per_s": {"rev-vdW-DF2": [9.3, 10.0, 10.5], "r²SCAN+rVV10": [8.9, 9.7, 10.3], "optB88-vdW": [8.7, 9.5, 10.1], "RPBE": [8.7, 9.5, 10.1], "range": [0.6, 0.5, 0.4], "range_without_RPBE": [0.6, 0.5, 0.4]}}, "backward": {"rev-vdW-DF2_zero_point_change_to_the_top_eV": 0.0, "rev-vdW-DF2_prefactor_over_the_top_at_300_°C_per_s": "8.0e+12", "log10_rate_constant_per_s": {"rev-vdW-DF2": [6.4, 7.6, 8.4], "r²SCAN+rVV10": [6.0, 7.2, 8.1], "optB88-vdW": [6.3, 7.5, 8.3], "RPBE": [6.3, 7.5, 8.4], "range": [0.4, 0.4, 0.3], "range_without_RPBE": [0.4, 0.4, 0.3]}}}, "in_rev-vdW-DF2": {"apart": {"CH3C(N)NCH(CH2)CH2*": "C to 1 Al and 1 Co; C to 1 Al; C to 1 Al and 2 Co; N to 1 Al and 1 Co; C to 1 Co; N to 1 Al and 2 Co", "CH3C(N)NCH(CH)CH2*": "C to 1 Al and 2 Co; C to 1 Al; C to 1 Al and 1 Co; N to 1 Al and 1 Co; C to 1 Co; N to 1 Al and 2 Co", "H*": "H to 2 Co"}, "along_the_path": {"before": {"eV_against_the_top_on_the_structures_mesh": -0.48, "parting_C1–H2_Å": 1.13, "bonded": "C to 1 Al and 2 Co; C to 1 Al; C to 1 Al and 1 Co; N to 1 Al and 1 Co; C to 1 Co; N to 1 Al and 2 Co"}, "top": {"eV_against_the_top_on_the_structures_mesh": 0.0, "parting_C1–H2_Å": 1.72, "bonded": "C to 1 Al and 2 Co; H to 1 Co; C to 1 Al; C to 1 Al and 1 Co; N to 1 Al and 1 Co; C to 1 Co; N to 1 Al and 2 Co"}, "after": {"eV_against_the_top_on_the_structures_mesh": -0.46, "parting_C1–H2_Å": 2.8, "bonded": "C to 1 Al and 2 Co; H to 2 Co; C to 1 Al; C to 1 Al and 1 Co; N to 1 Al and 1 Co; C to 1 Co; N to 1 Al and 2 Co"}}, "at_the_top": {"bonds_to_the_slab_Å": {"C1–Co(s)": [2.0, 2.13], "C1–Al(s)": [2.09], "H2–Co(s)": [1.5], "C4–Al(s)": [2.33], "C6–Co(s)": [2.14], "C6–Al(s)": [2.38], "N9–Al(s)": [2.03], "N9–Co(s)": [2.05], "C10–Co(s)": [2.03], "N15–Co(s)": [1.89, 2.06], "N15–Al(s)": [1.9]}, "own_bonds_Å": {"C1–C4": 1.6, "C4–C6": 1.56, "C4–N9": 1.5, "N9–C10": 1.39, "C10–C11": 1.5, "C10–N15": 1.36}, "bader_charge_e": -2.6, "bader_charges_e": {"C1": -0.65, "C4": 0.23, "C6": -0.36, "N9": -1.26, "C10": 0.75, "C11": 0.03, "N15": -1.4}, "work_function_eV": {"clean": 5.0, "with_it": 3.81}, "d_band_centre_of_the_bonded_atoms_when_clean_eV": -0.72, "largest_move_of_a_slab_atom_Å": 0.3, "wavenumbers_cm-1": "707i 117 134 180 231 286 293 311 333 361 367 428 442 497 521 573 582 611 690 746 812 834 902 974 983 1003 1020 1086 1145 1176 1218 1254 1316 1354 1375 1425 1430 1892 2900 2916 2936 2991 3003 3019 3061", "structure_Å": "C1 0.00 0.00 1.29; H2 1.45 0.93 1.37; H3 0.32 -0.69 2.08; C4 -1.03 1.01 1.99; H5 -0.80 1.02 3.07; C6 -2.48 0.48 1.74; H7 -3.22 1.08 2.28; H8 -2.51 -0.53 2.19; N9 -0.82 2.39 1.46; C10 -1.70 3.41 1.82; C11 -2.52 3.43 3.08; H12 -2.63 2.45 3.55; H13 -2.00 4.10 3.79; H14 -3.51 3.87 2.88; N15 -1.58 4.56 1.10; Al(s) -1.23 0.58 -0.29; Co(s) 1.35 0.53 -0.08; Co(s) -0.24 -1.55 -0.15; Co(s) -3.57 0.65 -0.10; Al(s) 0.58 2.84 0.06; Co(s) -1.96 2.96 -0.14; Al(s) -2.93 5.42 0.09; Co(s) -0.28 5.13 -0.15"}}, "run_times": ["a search for a fragment's poses with the learned potential PET-MAD (79 atoms): 605 s on 16 vCPUs (AMD EPYC).", "a search for a step's saddles with the learned potential PET-MAD (79 atoms): 880 s on 16 vCPUs (Intel Xeon).", "rev-vdW-DF2 search for a saddle and its ends in our DFT code, with the learned potential PET-MAD choosing the steps (79 atoms): 199 s on 16 vCPUs (AMD EPYC).", "rev-vdW-DF2 relaxation of a slab in our DFT code (64 atoms): 17 s on 16 vCPUs (AMD EPYC).", "rev-vdW-DF2 single point on a slab in our DFT code, with a search for lower electronic states, 3 runs (64 to 79 atoms): 11 to 415 s each on 16 vCPUs (AMD EPYC).", "r²SCAN+rVV10 single point on a slab in our DFT code, with a search for lower electronic states, 2 runs (64 to 79 atoms): 62 to 89 s each on 16 vCPUs (AMD EPYC).", "optB88-vdW single point on a slab in our DFT code, with a search for lower electronic states, 2 runs (64 to 79 atoms): 23 to 33 s each on 16 vCPUs (AMD EPYC).", "RPBE single point on a slab in our DFT code, with a search for lower electronic states, 2 runs (64 to 79 atoms): 15 to 19 s each on 16 vCPUs (AMD EPYC).", "searches for saddles and their ends with a learned potential, and not DFT (79 atoms): 27 s on one shared H100.", "rev-vdW-DF2 force constants of an adsorbate by finite differences in our DFT code, 3 runs (79 atoms): 250 to 399 s each on 16 vCPUs (AMD EPYC, Intel Xeon)."]}